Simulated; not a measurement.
{"formula": "Ni6GeSe2", "space_group": "I4mm", "property": "relaxed structure and formation energy", "method": {"name": "r²SCAN", "program": "dft", "known_error": "On magnetic metals in our tests, it missed measured formation enthalpies by 0.08 eV per atom and volumes by 2% on average. Its competing phases and elements may have used any of our builds. Put on one zero, their energies agreed within 0.13 meV per atom in nine of ten, but about one magnetic run in fifty ended in another state."}, "notes": ["A learned potential took the relaxation's first steps, and DFT finished it. No distortion of lower symmetry was looked for, except any that an order of spins or orbitals brings, so the crystal may be unstable against one.", "The hull is built from a list of measured and predicted phases of these elements, in the same method. Most of those were relaxed by a learned potential and then loosely by DFT, which in a few left the potential's cell as it was.", "In our tests the cohesive energies of 22 transition metals missed by 0.4 eV per atom on average, and a compound carries its elements' errors in proportion.", "The states at the Fermi level are averaged over about 0.1 eV.", "A label such as Ni1 counts that element's sites, in the structure's order.", "The formation energy is relative to ferromagnetic fcc Ni, diamond Ge and trigonal Se.", "Our list of phases has no other structure of this formula, so none was compared."], "caution": "Some of these results are doubtful; see the notes after them.", "values": {"formation_energy_eV_per_atom": -0.237, "energy_above_hull_meV_per_atom": 53, "cohesive_energy_eV_per_atom": 4.33, "band_gap_eV": 0.0, "states_at_fermi_level_per_eV_per_atom": 0.44, "unenhanced_sommerfeld_coefficient_mJ_per_K2_per_mol_of_atoms": 1.05, "density_g_per_cm3": 8.22, "volume_Å3_per_atom": 13.09, "magnetic_order": "ferrimagnetic", "kind_of_order_is_decided_in_this_method": false, "net_moment_μB_per_formula_unit": 0.11, "dimensions_of_bonding": 3, "is_polar": true, "nearest_neighbours_Å": {"Ni–Se": 2.29, "Ni–Ge": 2.48, "Ni–Ni": 2.49}, "neighbours": {"Ni1": "8 Ni (4 at 2.49 and 4 at 2.50 Å) and 4 Ge at 2.53 Å [cuboctahedron]", "Ni2": "5 Se (1 at 2.29 and 4 at 2.56 Å) and 4 Ni at 2.64 Å", "Ni3": "2 Se at 2.31 Å, 6 Ni (2 at 2.49 and 4 at 2.53 Å) and 2 Ge at 2.51 Å", "Ni4": "2 Se at 2.41 Å, 2 Ge at 2.48 Å and 8 Ni (2 at 2.50, 4 at 2.53 and 2 at 2.64 Å)", "Ge": "12 Ni (4 at 2.48, 4 at 2.51 and 4 at 2.53 Å) [cuboctahedron]", "Se1": "5 Ni (1 at 2.29 and 4 at 2.31 Å)", "Se2": "8 Ni (4 at 2.41 and 4 at 2.56 Å)"}, "shortest_distances_of_other_pairs_Å": {"Ge–Ge": 3.58}, "lowest_mixture_of_other_formulas": [{"formula": "Ni5GeSe2", "space_group": "I4/mmm", "share_of_atoms": 0.889, "formation_energy_eV_per_atom": -0.327, "structure_is_from": "OQMD"}, {"formula": "Ni", "share_of_atoms": 0.111}], "energy_above_that_mixture_meV_per_atom": 53}, "structure": {"cell": {"a": 3.584, "c": 18.338}, "sites": [["Ni", "2a", 0, 0, 0], ["Ni", "2a", 0, 0, 0.2989], ["Ni", "4b", 0, 0.5, 0.0944], ["Ni", "4b", 0, 0.5, 0.405], ["Ge", "2a", 0, 0, 0.4984], ["Se", "2a", 0, 0, 0.1742], ["Se", "2a", 0, 0, 0.8169]], "relaxed_in": "r²SCAN", "before_relaxation": {"source": "a guess, made by putting other elements into a known structure and scaling its cell", "space_group": "I4mm", "cell": {"a": 3.612, "c": 18.507}, "sites": [["Ni", "2a", 0, 0, 0], ["Ni", "2a", 0, 0, 0.3001], ["Ni", "4b", 0, 0.5, 0.0927], ["Ni", "4b", 0, 0.5, 0.4079], ["Ge", "2a", 0, 0, 0.4988], ["Se", "2a", 0, 0, 0.1744], ["Se", "2a", 0, 0, 0.8172]]}}, "notes_on_the_results": {"notes": ["Through its 5 Se, Ni2 shares edges with 8 Ni, and corners with 16 Ni (Ni–Se–Ni 127 to 165°). Through its 2 Se, Ni3 shares corners with 8 Ni (Ni–Se–Ni 66 to 129°). Through its 2 Se, Ni4 shares edges with 2 Ni, and corners with 10 Ni (Ni–Se–Ni 63 to 127°). That count leaves out Ge.", "The magnetic order is undecided, since the lowest states are too close to rank with confidence. DFT often gives a metal weak moments that the real one lacks, so this one's may not be real."]}, "run_times": {"relaxation_and_ground_state": ["The learned potential PET-OMat, first guess at the structure, which DFT may not use (9 atoms): 8 s on 4 vCPUs (AMD EPYC).", "r²SCAN single point, 6 runs (9 atoms): from 17 s (512 k-points, light settings) to 66 s (800 k-points, spin-polarised) on 4 vCPUs (AMD EPYC), summing to 3.5 min.", "r²SCAN single point, 9 runs (spin-polarised): from 26 s (18 atoms, 256 k-points, light settings) to 4.0 min (36 atoms, 144 k-points, light settings) on 16 vCPUs (AMD EPYC), summing to 14 min.", "r²SCAN relaxation (9 atoms, 324 k-points, spin-polarised, 5 steps): 20 s on 16 vCPUs (AMD EPYC).", "r²SCAN single point with band energies (18 atoms, 400 k-points, bands at 254 k-points, spin-polarised): 2.6 min on 16 vCPUs (AMD EPYC).", "Together these used 4.8 vCPU-hours."]}}